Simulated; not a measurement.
{"formula": "Sb4(P2Se6)3", "space_group": "P2_1/c", "property": "point defect", "of": {"defect": "Se vacancy", "site": ["Se", "4e", 0.1255, 0.1526, 0.0608]}, "method": {"name": "HSE06 supercell at one k-point, with the atoms held where r²SCAN+rVV10 left them after a search in PBEsol, and corrected for its size", "program": "VASP 6.6.1, with our DFT code for the band gap and the permittivities, and pydefect 0.10.1 for the correction", "known_error": "Seven anion vacancies' levels were 0.5 eV from measured ones on average."}, "notes": ["The remaining notes are on the crystal's structure and ground state.", "The gap in r²SCAN+rVV10 is typically 20 to 30% too narrow, by our tests."], "caution": "Some of these results are doubtful; see the notes after them.", "structure": {"cell": {"a": 9.553, "b": 7.49, "c": 22.884, "beta": 113.64}, "sites": [["Sb", "4e", 0.0531, 0.0906, 0.343], ["Sb", "4e", 0.3896, 0.2129, 0.6422], ["P", "4e", 0.0752, 0.0704, 0.1439], ["P", "4e", 0.2472, 0.6491, 0.6856], ["P", "4e", 0.4229, 0.5477, 0.9513], ["Se", "4e", 0.1255, 0.1526, 0.0608], ["Se", "4e", 0.1483, 0.0537, 0.8811], ["Se", "4e", 0.1491, 0.2258, 0.7176], ["Se", "4e", 0.1578, 0.6498, 0.1077], ["Se", "4e", 0.1985, 0.5766, 0.9575], ["Se", "4e", 0.2242, 0.7487, 0.2698], ["Se", "4e", 0.4327, 0.1423, 0.3829], ["Se", "4e", 0.4739, 0.5356, 0.7025], ["Se", "4e", 0.4823, 0.1834, 0.053]], "relaxed_in": "r²SCAN+rVV10", "starting_structure": "a calculated one from the Materials Project"}, "values": {"host_band_gap_eV": 2.07, "stable_charges": [2, 0, -1, -2], "transition_levels": [{"charges": "+2/0", "above_valence_band_eV": 0.39, "below_conduction_band_eV": 1.68}, {"charges": "0/-1", "above_valence_band_eV": 1.8, "below_conduction_band_eV": 0.27}, {"charges": "-1/-2", "above_valence_band_eV": 1.86, "below_conduction_band_eV": 0.21}]}, "ground_state": {"method": "r²SCAN+rVV10", "program": "our DFT code", "energy_above_hull_meV_per_atom": 0, "magnetic_order": "none"}, "notes_on_the_results": {"notes": ["Charges from +2 to −2 were calculated, in a supercell of 112 atoms whose images lie 12.1 Å apart. There, at one mean-value k-point, away from Γ, VASP relaxed 17 defect structures with PBEsol, and then, with r²SCAN+rVV10, the best at each charge that the defect held. A relaxation stops, often at its first step in the second functional, once it is predicted to gain under 4 meV more in the first or 8 meV in the second, and that gain is counted. One that runs out of steps may have up to 50 meV left. The size correction (after Kumagai and Oba) uses a static permittivity of 13 to 50 by axis. Of three sites it is on the one that is lowest at a charge of 0, by 0.10 and 0.24 eV in PBEsol. Its other charges were started only there, and on another site its levels may differ. Of the nine sites that Se has, only three were calculated.", "VASP then ran HSE06 on five of the defect's structures and on the perfect cell, with the atoms held. Those are the states that were stable in r²SCAN or might become so, and the hybrid hasn't tested any other charge. The valence-band top is the perfect cell's highest level, moved by r²SCAN's step from its k-point to the true top, and the gap of 2.1 eV is HSE06's by our DFT code. These values leave out spin–orbit coupling, which narrows the ground state's gap by 0.04 eV.", "As the Fermi level rises through the gap, the defect's charge goes from +2 to 0, then −1, then −2. (+2/0) lies 0.39 eV above the valence-band top and 1.68 eV below the conduction-band bottom. It takes more than one electron at once (negative U), and there the charge +1 lies 0.16 eV higher. (0/−1) lies 1.80 eV above the valence-band top and 0.27 eV below the conduction-band bottom. (−1/−2) lies 1.86 eV above the valence-band top and 0.21 eV below the conduction-band bottom.", "Counting from the valence-band top, the study from r²SCAN+rVV10's energies, in the same gap, has (+2/0) at 0.38 eV; (0/−2) at 1.74 eV.", "At a charge of 0, its nearest P (at first 2.23 Å away) moves about 0.25 Å inwards, and its nearest Sb (at first 2.66 Å away) moves about 0.7 Å outwards, and 5 atoms have between them formed 3 Sb–Se bonds of 2.89 to 3.08 Å. At a charge of −1, with one unpaired electron and 57% of the atoms' spin on one Sb, its nearest P (at first 2.23 Å away) moves about 0.25 Å inwards, and its nearest Sb (at first 2.66 Å away) moves about 0.35 Å outwards. At a charge of −2, its nearest P (at first 2.23 Å away) moves about 0.35 Å inwards, and its nearest Sb (at first 2.66 Å away) moves about 0.1 Å inwards. At a charge of +2, its nearest P (at first 2.23 Å away) moves about 0.65 Å outwards, and its nearest Sb (at first 2.66 Å away) moves about 0.75 Å outwards.", "That near the conduction-band bottom, and at so high a charge, (−1/−2) may not lie in the gap at all, given the error of the correction for the cell's size.", "The charge −1 is stable by only 0.03 eV, which is within this method's error, so it may not be stable at all."]}, "run_times": {"this_property": ["Our DFT code, r²SCAN single point, 2 runs (56 atoms): 18 s (9 k-points) and 47 s (32 k-points) on 16 vCPUs (AMD EPYC).", "Our DFT code, r²SCAN single point with band energies, 4 runs (56 atoms): from 33 s (18 k-points, bands at 4 k-points) to 1.9 min (9 k-points, bands at 32 k-points) on 16 vCPUs, summing to 4.7 min.", "Our DFT code, HSE06 single point with band energies (56 atoms, 4 k-points, bands at 3 k-points): 2.7 h on 32 vCPUs (AMD EPYC).", "Our DFT code, r²SCAN DFPT Γ-point phonons, permittivity and Born charges with their ground state (56 atoms, 12 k-points, 24-point k-mesh for the density and further k-points of its own for the field's response): 22 min on 16 vCPUs (AMD EPYC).", "Our DFT code, r²SCAN DFPT Γ-point phonons with their ground state (56 atoms, 40 k-points): 34 min on 16 vCPUs (AMD EPYC).", "pydefect, finite-size charge corrections, 20 runs: 2 to 4 s each on 4 vCPUs, summing to 65 s.", "Its runs, timed or not, include those on the perfect crystal, and the semilocal search for the defect's structures."]}}